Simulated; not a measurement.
{"formula": "Pd6AgZn", "space_group": "C2/m", "property": "optical response and colour of a metal", "method": {"name": "r²SCAN", "program": "dft", "known_error": "In our tests on 21 metals, its reflectance near 633 nm missed the measured one by 4 percentage points in the median, but by 19 to 28 in copper, TiN and AuAl₂, and in an earlier test by 38 in VN."}, "notes": ["The spectrum is that of independent particles, without local fields or spin–orbit coupling. The free electrons' damping isn't calculated, but taken as 0.1 eV. The transitions between bands are smeared by 0.1 eV, and their lifetimes, which would smooth peaks and dips, are left out.", "A reflectance is a flat surface's at normal incidence, and the colour is that of its mirror reflection in daylight. They and ε are means over polarisations. The film is free-standing and has that mean ε, and the sunlight is AM1.5G. The sphere is far smaller than the wavelength, and a value for a range is a mean over photon energy.", "The lowest plasmon is taken as the first energy at which ε₁ rises through zero with an ε₂ under 2, or under 5 if that zero is sharp."], "structure": {"cell": {"a": 8.88, "b": 3.882, "c": 7.727, "beta": 115.77}, "sites": [["Pd", "4i", 0.248, 0, 0.8694], ["Pd", "4i", 0.249, 0, 0.3782], ["Pd", "4i", 0.4985, 0, 0.2596], ["Ag", "2a", 0, 0, 0], ["Zn", "2c", 0, 0, 0.5]], "relaxed_in": "r²SCAN", "starting_structure": "a calculated one from the Alexandria database"}, "values": {"unscreened_plasma_energy_of_free_electrons_eV": 4.6, "least_unscreened_plasma_energy_over_polarisations_eV": 3.92, "polarisation_of_plasmon_and_onset": "in the direction in which the crystal conducts best", "lowest_plasmon_eV": null, "interband_onset_eV": null, "reflectance_percent": {"450 nm": 57, "550 nm": 63, "633 nm": 65, "650 nm": 65}, "permittivity_at_633_nm": {"ε1": -9.8, "ε2": 21}, "interband_ε2": {"0.5 eV": 73, "0.75 eV": 54, "1 eV": 42, "1.25 eV": 35, "1.5 eV": 29, "2 eV": 20, "3 eV": 11, "5 eV": 5.4}, "plasmonic_quality_−ε1/ε2_at_633_nm": 0.48, "colour_CIELAB": {"L*": 83, "a*": 0, "b*": 5, "C*": 5}, "sunlight_absorbed_by_an_opaque_piece_percent": 34, "daylight_through_a_10_nm_film_percent": 24, "width_of_hyperbolic_range_eV": 0.0, "absorption_of_a_small_sphere_in_water_um2_per_um3": {"400 to 700 nm": 18, "700 to 1350 nm": 4.1}, "mean_interband_ε2_from_800_to_2500_nm": 45}, "ground_state": {"method": "r²SCAN", "program": "dft", "energy_above_hull_meV_per_atom": 13, "magnetic_order": "none"}, "notes_on_the_results": {"notes": ["The free electrons' plasma energy is 4.60 eV (4.9 along b, 4.9 along c and 3.9 perpendicular to the bc plane). The plasmon is given for light polarised in the direction in which the crystal conducts best. That polarisation's ε₁ first rises through zero at 7.37 eV, but with an ε₂ of 2.3 that is too damped to count as a plasmon. With such a loss a zero counts only if its width is under a fifth of its energy, and this one's width is 5.23 eV. That polarisation has no plasmon up to 24 eV.", "For light polarised in the direction in which the crystal conducts best, the ε₂ of the transitions between bands is already over 1 at 0.3 eV, the lowest energy that is looked at, so no onset is given.", "At 633 nm, depending on the polarisation, the reflectance runs from 61 to 67%, a contrast of 5 points by the unrounded values.", "The absorption of a small sphere of it in water has no strong, clear peak between 0.5 and 5 eV, but rises to 91 μm² per μm³ by 5 eV. The sphere's plasmon needs ε₁ near −3.5 and a small ε₂.", "From 7.18 eV to 7.42 eV, ε₁ is negative for one polarisation and positive for another. But to count as hyperbolic it has to be larger in size than ε₂ in both, and no such range is 0.05 eV wide. Within that stretch it comes nearest at 7.30 eV, where ε is −0.13 + 2.4i at 3° from c and 0.13 + 2.6i nearly perpendicular to the bc plane."]}, "run_times": {"this_property": ["r²SCAN single point with independent-particle optics (8 atoms, 480 k-points, 240-point k-mesh for the optics, 138 bands, k·p interpolation between the k-points): 3.4 min on 4 vCPUs (AMD EPYC)."]}}